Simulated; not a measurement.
{"formula": "YSb5O12", "space_group": "R-3m", "property": "band gap under pressure", "method": {"name": "r²SCAN, from cells of slightly less and more volume with the shape and atoms relaxed, at 0 K", "program": "dft", "known_error": "In our tests of r²SCAN on nine mostly stiff crystals without moments, the gap's dE/d ln V was on average 1.0 eV from the measured one and its dE/dP 7 meV per GPa, though a soft crystal's error per GPa can be many times that."}, "notes": ["The slopes leave out spin–orbit coupling, which can change them.", "The remaining notes are on the crystal's structure and ground state.", "The gap in r²SCAN is typically 20 to 30% too narrow, by our tests."], "structure": {"cell": {"a": 7.274, "c": 15.963}, "sites": [["Y", "3a", 0, 0, 0], ["Sb", "6c", 0, 0, 0.3539], ["Sb", "9d", 0.5, 0, 0.5], ["O", "18h", 0.1236, 0.8764, 0.1305], ["O", "18h", 0.1323, 0.8677, 0.7131]], "relaxed_in": "r²SCAN", "starting_structure": "a guess, made by putting other elements into another crystal's structure, and relaxing or resizing it with learned potentials"}, "values": {"gap_slope_with_pressure_meV_per_GPa": 33.0, "gap_slope_with_log_volume_eV": -3.3, "least_direct_gap_slope_with_log_volume_eV": -3.73, "hydrostatic_bulk_modulus_GPa": 100}, "ground_state": {"method": "r²SCAN", "program": "dft", "energy_above_hull_meV_per_atom": 39, "band_gap_eV": 3.9, "band_gap_with_spin_orbit_eV": 3.89, "magnetic_order": "none"}, "notes_on_the_results": {"notes": ["With 2% less and more volume (steps of 0.02 in ln V), and the shape and atoms relaxed, the pressure changes by +2.10 and −1.91 GPa, which is a bulk modulus of 100 GPa. Each 1% of volume changes a by 0.24% and c by 0.51%.", "The r²SCAN gap changes by +64 meV when squeezed and by −68 meV when stretched, so dE/d ln V is −3.30 eV and dE/dP is 33.0 meV per GPa.", "The least direct gap changes by +72 meV when squeezed and by −78 meV when stretched, so its dE/d ln V is −3.73 eV and its dE/dP is 37.2 meV per GPa."]}, "run_times": {"this_property": ["r²SCAN relaxation in a fixed cell, 5 runs (18 atoms, 175 k-points): from 9 s (2 steps) to 15 s (4 steps) on 16 vCPUs (AMD EPYC), summing to 57 s.", "r²SCAN single point with band energies, 3 runs (18 atoms, 50 k-points, bands at 27 k-points): 14 to 15 s each on 4 vCPUs (AMD EPYC), summing to 43 s.", "Together these used 18 vCPU-minutes."]}}